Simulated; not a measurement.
{"series": "The ions of P(NEtMe)X2, in the gas", "what_changes": "the ligand X", "about": "These values are gathered from the members' own records, and the series may have further members that aren't given here. A pair of members is compared in the methods that have both. The methods disagree on it if two put it in opposite orders, each by more than any stated margin, and it's otherwise too close to tell if one is within that margin. Signs are counted likewise. A percentage is null where the mean size is within the margin. Agreement between methods doesn't show that they're right.", "quantities": [{"quantity": "the vertical ionisation energy, in eV", "methods_and_checks": ["Single points in PySCF, in a triple-zeta basis with diffuse functions (quadruple zeta for CCSD(T)), on ωB97X-D3(BJ) structures, with a shared spin–orbit shift and, unless the value is vertical, zero-point energy. A member may never have been made. The check that follows covers only the members that are marked as within it. On 58 measured vertical ionisation energies of main-group molecules (all closed-shell, and mostly halides, hydrides and organics), ωB97M-V is off by a mean of 0.14 eV (1.3%), which passes the limit of 3% that was set beforehand, as do its trends."], "members": [{"member": "PH2(NEtMe) (X = H)", "ωB97M-V": 8.55, "PBE0-D3(BJ)": 8.39, "r²SCAN-D4": 8.29, "B2GP-PLYP-D3(BJ)": 8.53, "CCSD(T)": 8.61}, {"member": "PMe2(NEtMe) (X = Me)", "ωB97M-V": 8.14, "PBE0-D3(BJ)": 7.94, "r²SCAN-D4": 7.81, "B2GP-PLYP-D3(BJ)": 8.12, "CCSD(T)": 8.21}, {"member": "PCl2(NEtMe) (X = Cl)", "ωB97M-V": 9.24, "PBE0-D3(BJ)": 9.06, "r²SCAN-D4": 8.92, "B2GP-PLYP-D3(BJ)": 9.24, "CCSD(T)": 9.32}], "agreement": {"margin": 0.05, "all methods": {"on_each_member's_sign": {"agree": 3, "disagree": 0}, "on_each_pair's_order": {"agree": 3, "disagree": 0}}, "PBE0-D3(BJ) against ωB97M-V": {"on_each_member's_sign": {"agree": 3, "disagree": 0}, "on_each_pair's_order": {"agree": 3, "disagree": 0}, "mean_difference": -0.18, "mean_absolute_difference_as_percent_of_the_mean_size": 2.1, "mean_absolute_difference_in_changes_between_members_as_percent_of_their_mean_size": 3.6}, "r²SCAN-D4 against ωB97M-V": {"on_each_member's_sign": {"agree": 3, "disagree": 0}, "on_each_pair's_order": {"agree": 3, "disagree": 0}, "mean_difference": -0.303, "mean_absolute_difference_as_percent_of_the_mean_size": 3.5, "mean_absolute_difference_in_changes_between_members_as_percent_of_their_mean_size": 6.4}, "B2GP-PLYP-D3(BJ) against ωB97M-V": {"on_each_member's_sign": {"agree": 3, "disagree": 0}, "on_each_pair's_order": {"agree": 3, "disagree": 0}, "mean_difference": -0.0133, "mean_absolute_difference_as_percent_of_the_mean_size": 0.2, "mean_absolute_difference_in_changes_between_members_as_percent_of_their_mean_size": 1.8}, "CCSD(T) against ωB97M-V": {"on_each_member's_sign": {"agree": 3, "disagree": 0}, "on_each_pair's_order": {"agree": 3, "disagree": 0}, "mean_difference": 0.07, "mean_absolute_difference_as_percent_of_the_mean_size": 0.8, "mean_absolute_difference_in_changes_between_members_as_percent_of_their_mean_size": 1.8}}}, {"quantity": "the adiabatic ionisation energy, in eV", "methods_and_checks": ["Single points in PySCF, in a triple-zeta basis with diffuse functions (quadruple zeta for CCSD(T)), on ωB97X-D3(BJ) structures, with a shared spin–orbit shift and, unless the value is vertical, zero-point energy. A member may never have been made. Each ion has the lowest form that any start reached. Other isomers weren't searched for, and may lie lower. The check that follows covers only the members that are marked as within it. On 34 measured adiabatic ionisation energies of main-group molecules (mostly small hydrides, halides and alkyls, and none of Ga, In, Sn or Zn), ωB97M-V is off by a mean of 0.16 eV (1.6%), which passes the limit of 3% that was set beforehand, as do its trends."], "members": [{"member": "PH2(NEtMe) (X = H)", "ωB97M-V": 7.75, "PBE0-D3(BJ)": 7.57, "r²SCAN-D4": 7.47, "B2GP-PLYP-D3(BJ)": 7.66, "CCSD(T)": 7.79}, {"member": "PMe2(NEtMe) (X = Me)", "ωB97M-V": 7.12, "PBE0-D3(BJ)": 6.9, "r²SCAN-D4": 6.81, "B2GP-PLYP-D3(BJ)": 6.99, "CCSD(T)": 7.16}, {"member": "PCl2(NEtMe) (X = Cl)", "note": "In ωB97M-V the form found of PCl2(NEtMe)⁺ lies 0.24 eV above PCl2 and NEtMe⁺ (rearranged), so it's at best metastable, and a loose complex of those would be lower.", "ωB97M-V": 8.54, "PBE0-D3(BJ)": 8.33, "r²SCAN-D4": 8.21, "B2GP-PLYP-D3(BJ)": 8.44, "CCSD(T)": 8.55}], "agreement": {"margin": 0.05, "all methods": {"on_each_member's_sign": {"agree": 3, "disagree": 0}, "on_each_pair's_order": {"agree": 3, "disagree": 0}}, "PBE0-D3(BJ) against ωB97M-V": {"on_each_member's_sign": {"agree": 3, "disagree": 0}, "on_each_pair's_order": {"agree": 3, "disagree": 0}, "mean_difference": -0.203, "mean_absolute_difference_as_percent_of_the_mean_size": 2.6, "mean_absolute_difference_in_changes_between_members_as_percent_of_their_mean_size": 2.8}, "r²SCAN-D4 against ωB97M-V": {"on_each_member's_sign": {"agree": 3, "disagree": 0}, "on_each_pair's_order": {"agree": 3, "disagree": 0}, "mean_difference": -0.307, "mean_absolute_difference_as_percent_of_the_mean_size": 3.9, "mean_absolute_difference_in_changes_between_members_as_percent_of_their_mean_size": 3.5}, "B2GP-PLYP-D3(BJ) against ωB97M-V": {"on_each_member's_sign": {"agree": 3, "disagree": 0}, "on_each_pair's_order": {"agree": 3, "disagree": 0}, "mean_difference": -0.107, "mean_absolute_difference_as_percent_of_the_mean_size": 1.4, "mean_absolute_difference_in_changes_between_members_as_percent_of_their_mean_size": 2.8}, "CCSD(T) against ωB97M-V": {"on_each_member's_sign": {"agree": 3, "disagree": 0}, "on_each_pair's_order": {"agree": 3, "disagree": 0}, "mean_difference": 0.03, "mean_absolute_difference_as_percent_of_the_mean_size": 0.4, "mean_absolute_difference_in_changes_between_members_as_percent_of_their_mean_size": 2.1}}}, {"quantity": "the peak of the total cross section for ionisation by electrons, in Å²", "methods_and_checks": ["The binary-encounter-Bethe (BEB) model, on PySCF's Hartree–Fock orbitals with its threshold moved to DFT's ionisation energy, or on G₀W₀'s levels from ωB97X-D3(BJ). Both have core potentials beyond Ne. On 13 measured peak cross sections of main-group molecules (etchants, CO2 and halides of Si, Ga, Ge and Sn), BEB on Hartree–Fock's levels is off by a mean of 1.54 Å² (20.6%), and it misses the limits that were set beforehand (20% in values, 50% in their differences, and 85% of those with the right sign). On those 13, BEB on G₀W₀'s levels is off by 22.7%, and misses the limits too. On 7 more (alcohols, oxides of nitrogen and C2H2), which are too few to judge, the two are off by 12.5% and 20.6%, or 16.1% and 19.5% with a rough value for SiMe4."], "members": [{"member": "PH2(NEtMe) (X = H)", "BEB on Hartree–Fock's levels": 14.5, "BEB on G₀W₀'s levels": 15.9}, {"member": "PMe2(NEtMe) (X = Me)", "BEB on Hartree–Fock's levels": 19.8, "BEB on G₀W₀'s levels": 21.9}, {"member": "PCl2(NEtMe) (X = Cl)", "BEB on Hartree–Fock's levels": 19.1, "BEB on G₀W₀'s levels": 21.4}], "agreement": {"BEB on G₀W₀'s levels against BEB on Hartree–Fock's levels": {"on_each_member's_sign": {"agree": 3, "disagree": 0}, "on_each_pair's_order": {"agree": 3, "disagree": 0}, "mean_difference": 1.93, "mean_absolute_difference_as_percent_of_the_mean_size": 10.9, "mean_absolute_difference_in_changes_between_members_as_percent_of_their_mean_size": 17.0}}}, {"quantity": "the mean static electronic polarisability, in Å³", "methods_and_checks": ["ωB97M-V without its VV10 term, in PySCF, with all electrons in x2c-TZVPPall and diffuse functions. The polarisability is the electronic part alone, from the dipole in small static fields. The check that follows covers only the members that are marked as within it. On 16 measured polarisabilities (of hydrides, halides, three metallocenes and OsO4), ωB97M-V is off by a mean of 0.31 Å³ (3.6%), which passes the limit of 6% that was set beforehand, as do its trends."], "members": [{"member": "PH2(NEtMe) (X = H)", "ωB97M-V": 11.2}, {"member": "PMe2(NEtMe) (X = Me)", "ωB97M-V": 14.9}, {"member": "PCl2(NEtMe) (X = Cl)", "ωB97M-V": 15.0}]}]}